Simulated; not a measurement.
{"formula": "Ba2Zn2Sb3", "space_group": "C2/m", "property": "plasma frequency and Fermi velocity", "method": {"name": "r²SCAN+rVV10", "program": "The DFT code and BoltzTraP2 26.3.1", "known_error": "In our tests on 28 metals, its plasma frequencies missed the measured ones by 13% in the median and were mostly too high, most of all in the magnets Fe and FeSn, at 1.7 and 2.6 times the measured."}, "notes": ["BoltzTraP2 interpolated the bands from 357 irreducible k-points. The sums over the Fermi surface are at 300 K, without spin–orbit coupling. The plasma frequency is Drude's, unscreened. All electrons are taken to have one mean free path λ, which isn't calculated. Correlations that make electrons heavier are left out."], "caution": "Some of these results are doubtful; see the notes after them.", "values": {"plasma_frequency_eV": 0.28, "rms_fermi_velocity_1e5_m_per_s": 2.22, "resistivity_times_mean_free_path_1e-16_ohm_m2": null, "lowest_plasma_frequency_eV": 0.15, "highest_plasma_frequency_eV": 0.4, "resistivity_times_mean_free_path_along_best_axis_1e-16_ohm_m2": 797, "resistivity_times_mean_free_path_along_worst_axis_1e-16_ohm_m2": null}, "structure": {"cell": {"a": 17.961, "b": 4.674, "c": 13.042, "beta": 126.85}, "sites": [["Ba", "4i", 0.103, 0, 0.4417], ["Ba", "4i", 0.2388, 0, 0.8443], ["Zn", "4i", 0.0872, 0, 0.1427], ["Zn", "4i", 0.4621, 0, 0.193], ["Sb", "4i", 0.0996, 0, 0.9449], ["Sb", "4i", 0.3552, 0, 0.7163], ["Sb", "4i", 0.4219, 0, 0.3692]], "relaxed_in": "r²SCAN+rVV10", "starting_structure": "a calculated one, made by putting other elements into a structure from the Materials Project or the Crystallography Open Database and relaxing it with the learned potential PET-OMat"}, "ground_state": {"method": "r²SCAN+rVV10", "program": "dft", "energy_above_hull_meV_per_atom": 20, "magnetic_order": "none"}, "notes_on_the_results": {"notes": ["The plasma frequency is 0.40 eV along b, 0.23 at 4° from the normal to the ab plane and 0.15 at 4° from a, with a root mean square of 0.28. On their own k-mesh, these sums have 0.019 states per eV and atom at the Fermi level.", "The resistivity times λ is 797 × 10⁻¹⁶ Ω m² along b, 2100 at 5° from the normal to the ab plane and 4200 at 5° from a, with a harmonic mean of 1500. A product of over 999 isn't given as a value, since it is only rough, and the k-mesh's noise can make it far too low.", "A plasma frequency under 0.2 eV may be mostly the k-mesh's noise.", "In this method it has few carriers, whose number rests on a slight overlap of the bands, so these figures are only rough.", "The remaining notes are on the crystal's structure and ground state.", "The ground state's bands, in r²SCAN+rVV10, touch or overlap only slightly, and that functional can close a real gap."]}, "run_times": {"this_property": ["r²SCAN+rVV10 single point with band energies, 5 runs (14 atoms, 120 k-points): from 19 s (bands at 55 k-points) to 39 s (bands at 320 k-points) on 16 vCPUs (AMD EPYC), summing to 2.7 min.", "BoltzTraP2, band interpolation and Boltzmann transport, 3 runs (14 atoms): from 2 s (3 bands, 55 irreducible k-points) to 2 s (3 bands, 357 irreducible k-points) on 4 vCPUs (AMD EPYC), summing to 6 s.", "Together these used 43 vCPU-minutes."]}}